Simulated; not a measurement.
{"formula": "Mg2RhIn5", "space_group": "Cmcm", "property": "electric field gradients and quadrupole couplings", "method": {"name": "r²SCAN", "program": "dft", "known_error": "In our tests on 74 crystals, 83 quadrupole couplings of various elements lay typically 10% from the measured ones, and within 25% four times in five, though small ones can be far off."}, "notes": ["The gradients are for atoms at rest. Vzz is the tensor's principal value of largest size. A coupling is the size of eQVzz/h, for the isotope's tabulated quadrupole moment Q (Stone, IAEA, INDC(NDS)-0833, 2021). A site's number counts its element's sites in the structure's order.", "Spin–orbit coupling is left out, which can move the gradients at and beside In. In our tests it moved some heavy elements' by next to nothing, and Bi's in Bi₂Se₃ by over half."], "caution": "Some of these results are doubtful; see the notes after them.", "values": {"sites": {"Mg": {"Vzz_1e21_V_per_m2": 1.53, "asymmetry": 0.51, "isotope": "25Mg", "quadrupole_coupling_size_MHz": 7.36, "highest_NQR_line_MHz": 2.11}, "Rh": {"Vzz_1e21_V_per_m2": -3.71, "asymmetry": 0.52}, "In1": {"Vzz_1e21_V_per_m2": 21.2, "asymmetry": 0.9, "Vzz_axis": "along c", "isotope": "115In", "quadrupole_coupling_size_MHz": 396, "highest_NQR_line_MHz": 61.5}, "In2": {"Vzz_1e21_V_per_m2": -12.0, "asymmetry": 0.28, "Vzz_axis": "at 23° to its shortest bond (to Rh)", "isotope": "115In", "quadrupole_coupling_size_MHz": 225, "highest_NQR_line_MHz": 37.2}, "In3": {"Vzz_1e21_V_per_m2": 4.32, "asymmetry": 0.55, "Vzz_axis": "at 89° to its shortest bond (to In)", "isotope": "115In", "quadrupole_coupling_size_MHz": 80.7, "highest_NQR_line_MHz": 13.1}}}, "structure": {"cell": {"a": 4.144, "b": 9.602, "c": 17.698}, "sites": [["Mg", "8f", 0, 0.2487, 0.1658], ["Rh", "4c", 0, 0.8442, 0.25], ["In", "4c", 0, 0.5496, 0.25], ["In", "8f", 0, 0.0468, 0.6066], ["In", "8f", 0, 0.3505, 0.5328]], "relaxed_in": "r²SCAN", "starting_structure": "a calculated one from the Alexandria database"}, "ground_state": {"method": "r²SCAN", "program": "dft", "energy_above_hull_meV_per_atom": 47, "magnetic_order": "none"}, "notes_on_the_results": {"notes": ["At In3, a coarser mesh of k-points changes the gradient by 5%.", "By Löwdin's projections, In1's p orbital along the axis of Vzz holds 0.55 electrons, and the two across it 0.89 each on average; In2's p orbital along the axis of Vzz holds 0.83 electrons, and the two across it 0.69 each on average; In3's p orbital along the axis of Vzz holds 0.67 electrons, and the two across it 0.68 each on average. These counts move charge from anions to cations, so they compare only between sites with like neighbours, and to about 0.03 electron. In our tests such counts followed large changes of a gradient, but not always those of about 10%.", "At Mg and Rh, a coarser mesh of k-points may change the gradient by up to a quarter, or by 0.04 × 10²¹ V/m² where it is small.", "Where the asymmetry is near 1, Vzz's sign and axis say little."]}, "run_times": {"this_property": ["r²SCAN single point with electric field gradients, 2 runs (16 atoms): 18 s (300 k-points) and 21 s (576 k-points) on 16 vCPUs (AMD EPYC).", "r²SCAN single point (16 atoms, 320 k-points): 21 s on 16 vCPUs (AMD EPYC).", "Together these used 16 vCPU-minutes."]}}